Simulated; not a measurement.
{"formula": "Ba2ZrO3", "space_group": "Immm", "property": "plasma frequency and Fermi velocity", "method": {"name": "r²SCAN", "program": "The DFT code and BoltzTraP2 26.3.1", "known_error": "In our tests on 28 metals, its plasma frequencies missed the measured ones by 13% in the median and were mostly too high, most of all in the magnets Fe and FeSn, at 1.7 and 2.6 times the measured."}, "notes": ["BoltzTraP2 interpolated the bands from 12926 irreducible k-points. The sums over the Fermi surface are at 300 K, without spin–orbit coupling. The plasma frequency is Drude's, unscreened. All electrons are taken to have one mean free path λ, which isn't calculated. Correlations that make electrons heavier are left out."], "caution": "Some of these results are doubtful; see the notes after them.", "structure": {"cell": {"a": 3.949, "b": 4.24, "c": 13.744}, "sites": [["Ba", "4i", 0, 0, 0.3508], ["Zr", "2a", 0, 0, 0], ["O", "2d", 0.5, 0, 0.5], ["O", "4i", 0, 0, 0.1518]], "relaxed_in": "r²SCAN", "starting_structure": "a calculated one from the Alexandria database"}, "values": {"plasma_frequency_eV": 1.07, "rms_fermi_velocity_1e5_m_per_s": 2.66, "resistivity_times_mean_free_path_1e-16_ohm_m2": 149, "lowest_plasma_frequency_eV": 0.21, "highest_plasma_frequency_eV": 1.64, "resistivity_times_mean_free_path_along_best_axis_1e-16_ohm_m2": 72.6, "resistivity_times_mean_free_path_along_worst_axis_1e-16_ohm_m2": null}, "ground_state": {"method": "r²SCAN", "program": "dft", "energy_above_hull_meV_per_atom": 121, "magnetic_order": "none"}, "notes_on_the_results": {"notes": ["The plasma frequency is 1.64 eV along a, 0.85 along b and 0.21 along c, with a root mean square of 1.07. On their own k-mesh, these sums have 0.12 states per eV and atom at the Fermi level.", "The resistivity times λ is 72.6 × 10⁻¹⁶ Ω m² along a, 178 along b and 1400 along c, with a harmonic mean of 149. A product of over 999 isn't given as a value, since it is only rough, and the k-mesh's noise can make it far too low.", "In this method it has few carriers, whose number rests on a slight overlap of the bands, so these figures are only rough.", "The remaining notes are on the crystal's structure and ground state.", "The ground state's bands, in r²SCAN, touch or overlap only slightly, and that functional can close a real gap."]}, "run_times": {"this_property": ["r²SCAN single point with band energies (6 atoms, 392 k-points, bands at 130 k-points): 16 s on 4 vCPUs (AMD EPYC).", "r²SCAN single point with band energies, 15 runs (6 atoms, 392 k-points): from 7 s (bands at 320 k-points) to 26 s (bands at 3,042 k-points) on 16 vCPUs (AMD EPYC), summing to 4.2 min.", "BoltzTraP2, band interpolation and Boltzmann transport, 4 runs (6 atoms, 2 bands): from 3 s (130 irreducible k-points) to 28 s (2,155 irreducible k-points) on 4 vCPUs (AMD EPYC), summing to 39 s.", "BoltzTraP2, band interpolation and Boltzmann transport, 2 runs (6 atoms, 2 bands): 1.8 min (6,084 irreducible k-points) and 11 min (12,926 irreducible k-points) on 32 vCPUs.", "Together these used 8.1 vCPU-hours."]}}